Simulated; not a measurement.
{"formula": "La3Ni", "space_group": "P2_1/m", "property": "orbital make-up of the electronic states", "method": {"name": "r²SCAN, with Löwdin's projections of the states", "program": "our DFT code", "known_error": "In our tests on 61 crystals, our DFT code and VASP agreed within 0.05 eV on a centre and 1 point on a share nine times in ten, but another choice of orbitals often changes a share by 10 to 60% of itself, and typically moves a centre by 0.1 eV, or by 0.3 for an early metal's d and 0.7 for a metal's p."}, "notes": ["Our DFT code projects the states on free atoms' orbitals, made orthogonal by Löwdin's method, and our own script averages over energy, so counts and shares are approximate.", "A shell's centre is the mean energy of the middle 80% of its filled states, over all its element's atoms, and its marks are the means around their 10% and 90% points. Its count includes its share of the bonds, so a formally empty shell has one too.", "Energies are from the Fermi level, and states are counted down to −12 eV, or −17 for La 5d. A shell may have gaps between its marks, so its centre is a mean and needn't be a level. Weight in a distant band can pull a mark far out, and the centre too.", "Densities of states are of both spins, and are converged to about 5%, except beside narrow peaks and in dips. Those at the Fermi level are averaged over about 0.1 eV, so beside a steep edge they take in its tail.", "The rest of the states lies in shells that aren't named, such as most elements' outer s, or in no orbital, as between the atoms. Most metals' empty p shells aren't projected on, so their neighbours' counts and shares take in part of that weight.", "The d shell of La is wide enough to take in part of the neighbours' states, so its weight in the filled states and at the Fermi level can be too high.", "The f shell of La is empty in the free atom, so its count is mixed in from other states, and its weight in the filled states and at the Fermi level depends much on the projection."], "caution": "The crystal's structure or ground state is in some doubt; see the notes after the results.", "structure": {"cell": {"a": 7.411, "b": 3.845, "c": 8.91, "beta": 102.04}, "sites": [["La", "2e", 0.079, 0.25, 0.3485], ["La", "2e", 0.5942, 0.25, 0.3496], ["La", "2e", 0.7397, 0.25, 0.9705], ["Ni", "2e", 0.2067, 0.25, 0.7931]], "relaxed_in": "r²SCAN", "starting_structure": "a calculated one from the Alexandria database"}, "values": {"filled_shells": {"La 5d": {"electrons_per_atom": 2.3, "centre_eV": -1.29, "lower_mark_eV": -2.8, "upper_mark_eV": -0.2}, "La 4f": {"electrons_per_atom": 0.1, "centre_eV": -1.14, "lower_mark_eV": -2.5, "upper_mark_eV": -0.1}, "Ni 3d": {"electrons_per_atom": 8.8, "centre_eV": -2.1, "lower_mark_eV": -2.4, "upper_mark_eV": -1.5}}, "states_at_the_fermi_level_per_eV_per_atom": 1.11, "mean_states_per_eV_per_atom_in_ranges_from_the_fermi_level": {"−1.5 to 0 eV": 1.08, "−0.3 to 0 eV": 1.06, "0 to 0.3 eV": 1.08, "0 to 1.5 eV": 1.43}, "shares_at_the_fermi_level_percent": {"La 5d": 71, "La 4f": 8, "Ni 3d": 7, "the rest": 14}, "states_at_the_fermi_level_per_eV_per_atom_of_its_element": {"La 5d": 1.06, "La 4f": 0.12, "Ni 3d": 0.32}}, "ground_state": {"method": "r²SCAN", "program": "our DFT code", "energy_above_hull_meV_per_atom": 28, "magnetic_order": "ferromagnetic", "kind_of_order_is_decided_in_this_method": false}, "notes_on_the_results": {"notes": ["Within 1.5 eV of the Fermi level the density of states, per eV and atom and averaged over about 0.1 eV, is highest (1.96) at +1.20 eV. Within 1.5 eV of the Fermi level it is lowest (0.57) at the lower end of that range.", "The remaining notes are on the crystal's structure and ground state.", "The crystal lies 28 meV per atom above another structure of this formula, one from the Materials Project in space group Pnma.", "The magnetic order is undecided, since a rougher run with opposed spins, which are slight within the atomic spheres, ended near or below parallel spins and wasn't followed up. DFT often gives a metal weak moments that the real one lacks, so this one's may not be real."]}, "run_times": {"this_property": ["Our DFT code, r²SCAN single point with density of states (8 atoms, 180 k-points, 1,224-point k-mesh for the density of states, spin-polarised): 3.5 min on 16 vCPUs (Intel Xeon)."]}}